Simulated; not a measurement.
{"formula": "Cd5V3O(PO4)6", "space_group": "C2/c", "property": "orbital make-up of the electronic states", "method": {"name": "r²SCAN+U (U = 1 eV on V), with Löwdin's projections of the states", "program": "our DFT code", "known_error": "In our tests on eleven compounds of Cr to Ni, VASP's U, which acts on other orbitals than our DFT code's, gave the d states 1 to 9 points more of the valence edge, in one made the lowest empty state another band's, and moved the d states' centre up by up to 0.4 eV and the anion's p down by up to 0.6 in the five where those were compared, while another choice of orbitals often changes a share by 10 to 60% of itself."}, "notes": ["Our DFT code projects the states on free atoms' orbitals, made orthogonal by Löwdin's method, and our own script averages over energy, so counts and shares are approximate.", "A shell's centre is the mean energy of the middle 80% of its filled states, over all its element's atoms, and its marks are the means around their 10% and 90% points. Its count includes its share of the bonds, so a formally empty shell has one too.", "What a shell has below the lowest energy that is counted, as in the 2s bands of N, O and F, is left out, so its count can be short.", "In our tests against measurement (in arXiv:1505.05245 and arXiv:2007.11150), r²SCAN put the d states of Zn and Cd 1.6 to 3.2 eV too high.", "Energies are from the valence-band top, and states are counted down to −12 eV, or −17 for Cd 4d. A shell may have gaps between its marks, so its centre is a mean and needn't be a level. Weight in a distant band can pull a mark far out, and the centre too.", "The U lowers the filled states of the shell that it acts on and raises the empty ones, so these figures depend on its size.", "The shares of the highest filled and the lowest empty state are means over any states that are degenerate with them. Those within 0.3 eV can differ, since a flatter band nearby can outweigh that state.", "The rest of the states lies in shells that aren't named, such as most elements' outer s, or in no orbital, as between the atoms. Most metals' empty p shells aren't projected on, so their neighbours' counts and shares take in part of that weight.", "The remaining notes are on the crystal's structure and ground state.", "In our tests on oxides, the gap in r²SCAN with a U missed measured ones by 0.5 eV on average, and was about as often too wide as too narrow.", "r²SCAN+U can choose the wrong magnetic order, or give one to a crystal that really has none."], "caution": "The crystal's structure or ground state is in some doubt; see the notes after the results.", "structure": {"cell": {"a": 16.913, "b": 4.726, "c": 24.192, "beta": 103.05}, "sites": [["Cd", "4a", 0, 0, 0], ["Cd", "8f", 0.0599, 0.4776, 0.3821], ["Cd", "8f", 0.1671, 0.4789, 0.2096], ["V", "4e", 0, 0.9414, 0.25], ["V", "8f", 0.231, 0.0077, 0.587], ["P", "8f", 0.0717, 0.0437, 0.6406], ["P", "8f", 0.1496, 0.4726, 0.0027], ["P", "8f", 0.1763, 0.0095, 0.3252], ["O", "4e", 0, 0.2799, 0.25], ["O", "8f", 0.0031, 0.1413, 0.592], ["O", "8f", 0.0628, 0.1952, 0.697], ["O", "8f", 0.0651, 0.2765, 0.1477], ["O", "8f", 0.0693, 0.375, 0.477], ["O", "8f", 0.095, 0.1561, 0.8118], ["O", "8f", 0.1338, 0.2054, 0.0358], ["O", "8f", 0.1561, 0.1401, 0.6356], ["O", "8f", 0.168, 0.2679, 0.3621], ["O", "8f", 0.1835, 0.3762, 0.951], ["O", "8f", 0.1996, 0.1105, 0.2697], ["O", "8f", 0.2107, 0.3402, 0.5422], ["O", "8f", 0.2449, 0.1885, 0.8537]], "relaxed_in": "r²SCAN+U (U = 1 eV on V)", "starting_structure": "a measured one from the Crystallography Open Database"}, "values": {"filled_shells": {"Cd 4d": {"electrons_per_atom": 10.0, "centre_eV": -7.91, "lower_mark_eV": -8.7, "upper_mark_eV": -6.0}, "V 3d": {"electrons_per_atom": 3.0, "centre_eV": -2.8, "lower_mark_eV": -7.1, "upper_mark_eV": -0.1}, "P 3p": {"electrons_per_atom": 1.0, "centre_eV": -6.72, "lower_mark_eV": -8.5, "upper_mark_eV": -4.2}, "O 2p": {"electrons_per_atom": 5.1, "centre_eV": -4.56, "lower_mark_eV": -8.1, "upper_mark_eV": -2.2}}, "shares_within_0.3_eV_of_the_valence_band_top_percent": {"V 3d": 72, "O 2p": 24, "P 3p": 1, "the rest": 2}, "shares_within_0.3_eV_of_the_conduction_band_bottom_percent": {"V 3d": 79, "O 2p": 16, "P 3p": 1, "the rest": 4}, "shares_of_the_highest_filled_state_percent": {"V 3d": 72, "O 2p": 25, "P 3p": 1, "the rest": 2}, "shares_of_the_lowest_empty_state_percent": {"V 3d": 86, "O 2p": 10, "P 3p": 1, "the rest": 3}, "other_spins_edge_below_the_valence_band_top_eV": 0.71, "other_spins_edge_above_the_conduction_band_bottom_eV": 0.18, "top_and_bottom_have_opposite_spins": false}, "ground_state": {"method": "r²SCAN+U", "program": "our DFT code", "energy_above_hull_meV_per_atom": 0, "magnetic_order": "ferrimagnetic", "kind_of_order_is_decided_in_this_method": false}, "notes_on_the_results": {"notes": ["The remaining notes are on the crystal's structure and ground state.", "The magnetic order is undecided, since the lowest states are too close to rank with confidence.", "The gap depends on the order: in r²SCAN+U and on the same k-points, another state, with opposed spins and no net moment, has a gap that is 0.11 eV wider.", "The electrons with a U may settle in several states, and this is the lowest that a search found in this cell."]}, "run_times": {"this_property": ["Our DFT code, r²SCAN+U single point with density of states (78 atoms, 6×6×6 k-mesh, 12×12×12 k-mesh for the density of states, spin-polarised): 82 min on 32 vCPUs (Intel Xeon)."]}}